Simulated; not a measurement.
{"film": "amorphous In–Ga–Zn oxide (In:Ga:Zn = 3:1:1)", "defect": "one added H", "method": "Plane-wave PAW DFT in VASP 6.6.1, with the potentials In_d, Ga_d_GW, Zn, O and H, at 450 eV, in a periodic amorphous cell of about 72 metal atoms, made self-consistent at the one k-point (¼, ¼, ¼). Each run begins with a rough one in PBEsol, which in a charged cell gives a BRMIX warning, as it starts from neutral atoms. Every run is a single point at a structure that r²SCAN relaxed in our DFT code, in a cell that a learned potential had quenched. A defect's structure is a minimum from a search about one site. It needn't be the lowest there, nor its charge the stable one. The cell has one defect for about 100 O, and a uniform background cancels any charge. Its O are matched to the perfect film's by the least movement, which also names any vacant site, and a distance from the defect is from the nearest of that site and its H. r²SCAN and LAK are meta-GGAs, and HSE06 is a screened hybrid. A quadrupole coupling, as NMR sees it, is C_Q = eQV_zz/h, where V_zz is the largest principal value in size of the electric field gradient at the nucleus, with the atoms at rest and no spin. η is that tensor's asymmetry, from 0 to 1, and near 1 the sign of C_Q means little. Q is 2.85783 for ²H, −25.58 for ¹⁷O, 772 for ¹¹⁵In, 107 for ⁷¹Ga and 122 for ⁶⁷Zn, in mb (Pyykkö, Mol. Phys. 116, 1328, 2018), the last good to 8%. The cores are frozen, so their polarisation is left out. The atoms described are any H, any hydroxyl's O, the nearest metal to any H on metal and, where electrons are trapped, the nearby metal or pair of metals whose spheres gain most s electrons in r²SCAN. Beside an H, those must also match the metals that hold the electrons in our DFT code. If that leaves no O or no metal, the most changed one is added, which is that within 4 Å whose 1s level the defect moves most, up or down. In, Ga and Zn count as bonded to O within 2.65, 2.35 and 2.5 Å, and to H within 2.45, 2.2 and 2.25, and H to O within 1.3.", "film's_making": "The film is modelled by 8 cubic, periodic and stoichiometric cells of 168 atoms, with no surface and no hydrogen of their own. A learned potential cooled each from a melt, at 10 K/ps from 1,900 to 700 K, at no pressure. r²SCAN relaxed the cells to zero pressure, though a cube keeps a shear stress of about 1 GPa, and aged them: it put a vacancy (neutral, and +2) or a proton at each O, or a hydride beside each metal atom, relaxed, undid that and relaxed again, and kept any form that was over 0.04 eV lower with no O–O or metal–metal bond. A wider search can still find lower ones. A sputtered or ALD film isn't made so, and its structure may differ.", "known_errors": "Against PySCF's r²SCAN with all electrons in 11 small molecules, the gradients at In, Ga and Zn were on average 10 to 12% too small with the usual potentials, and 2 to 4% with semicore ones, which free the next s and p shells. With either they were about 4% too small at O, and 3% too large at H. In four cells of amorphous InGaZnO₄, semicore potentials raised In's by 10%, Ga's by 9% and Zn's by 4%. No value here is corrected for that. In five defects' cells with the usual potentials, a cutoff of 600 eV or four k-points moved an element's in r²SCAN by under 1% on average. No larger cell was tried, and no second code has repeated a film.", "lab_check": "Against seven measured couplings of Zn, Ga and O in crystalline oxides and hydroxides, r²SCAN's median miss was 20%, which misses our bar of 15%, LAK's 20% and HSE06's 18%. r²SCAN's were 20 to 26% too small at three Ga, 43% at the one Zn, and up to 17% too large at three O. With semicore potentials, which we tried afterwards, its median miss was 18%. We found none at In or H, or in a film.", "series": "Quadrupole couplings: added H atoms in amorphous In–Ga–Zn oxide (In:Ga:Zn = 3:1:1)", "cell": {"name": "cell 8, site 110", "atoms_with_no_defect": "In42 Ga14 Zn14 O98", "side_Å": 12.97, "film's_density_g/cm³": 6.27}, "charge": "−1", "hydrogen_is": "H on metal", "atoms_within_4_Å_of_the_defect_or_described_below,_by_their_numbers_in_this_cell,_xyz_in_Å": "H 168: 0.00 0.00 0.00; Zn 64: -1.11 0.02 1.32; In 31: -0.26 0.56 -1.65; O 110: 0.68 -0.58 2.04; O 70: 1.39 -0.63 -2.16; O 147: -2.40 0.02 -1.29; O 82: -1.79 -1.87 0.88; O 144: 0.34 2.52 -1.06; O 157: -1.61 1.94 1.12; Zn 69: 1.62 -1.99 1.07; Ga 48: -0.26 3.08 0.54; O 136: 2.92 1.20 0.58; In 35: 3.09 -0.25 -0.93; Ga 42: -2.50 -1.85 -1.00; In 33: 2.00 1.11 2.50; O 120: -1.10 -3.03 -1.46; O 89: 1.60 -3.14 -0.64; O 76: -1.61 -0.10 3.37; Zn 67: -0.36 -3.72 0.27; In 16: -3.41 1.59 -0.20; O 132: -0.72 1.10 -3.54; In 19: -0.49 -1.98 3.20; O 163: 1.18 3.20 1.68; In 18: 0.85 -2.62 -2.62; O 145: 3.46 -1.61 0.74", "about_this_form": ["This form came from a search for H on metal, which usually isn't the lowest at this charge: in r²SCAN a hydroxyl beside a metal–metal bond is often lower."], "nuclei": [{"nucleus": "²H of atom 168", "is": "an H on metal", "neighbours_(and_how_many_O_each_metal_has)": "Zn at 1.72 Å (4 O), In at 1.76 Å (4 O); nearest O at 2.22 and 2.64 Å", "C_Q_MHz": {"r²SCAN": 0.068, "LAK": 0.07, "HSE06": 0.069}, "η": {"r²SCAN": 0.32, "LAK": 0.32, "HSE06": 0.33}}, {"nucleus": "¹⁷O of atom 147", "is": "the most changed O within 4 Å", "neighbours_(and_how_many_O_each_metal_has)": "Ga at 1.90 Å (5 O), In at 2.17 Å (6 O), In at 2.23 Å (4 O), In at 2.41 Å (5 O)", "from_the_defect_Å": 2.73, "in_the_perfect_film": "Ga at 1.92 Å (5 O), In at 2.08 Å (4 O), Zn at 2.09 Å (5 O), In at 2.22 Å (6 O)", "moved_from_there_Å": 0.76, "in_the_perfect_film_in_r²SCAN": {"C_Q_MHz": 3.05, "η": 0.52}, "C_Q_MHz": {"r²SCAN": 3.06, "LAK": 2.9, "HSE06": 3.15}, "η": {"r²SCAN": 0.76, "LAK": 0.79, "HSE06": 0.77}}, {"nucleus": "⁶⁷Zn of atom 64", "is": "the nearest metal to an H on metal", "neighbours": "O at 2.00, 2.02, 2.05 and 2.11 Å; H at 1.72 Å; nearest metal In at 2.81 Å", "from_the_defect_Å": 1.72, "in_the_perfect_film": "O at 1.94, 2.00, 2.09, 2.12 and 2.15 Å; nearest metal In at 2.77 Å", "moved_from_there_Å": 0.17, "in_the_perfect_film_in_r²SCAN": {"C_Q_MHz": 16.8, "η": 0.55}, "C_Q_MHz": {"r²SCAN": -9.6, "LAK": 9.6, "HSE06": -9.7}, "η": {"r²SCAN": 0.89, "LAK": 0.98, "HSE06": 0.98}}], "other_atoms_within_4_Å": {"columns": "the atom (and its neighbours), its distance from the defect in Å, C_Q in MHz in the perfect film in r²SCAN, the same here in r²SCAN, LAK and HSE06, and η here in r²SCAN", "rows": ["In 31 (4 O and 1 H, was 4 O) 1.76 -140 -374 -376 -395 0.46", "O 110 (In2Zn2) 2.22 2.96 2.90 2.89 3.08 0.62", "O 70 (In3) 2.64 6.24 5.65 5.26 5.91 0.71", "O 82 (InGaZn2, was In2GaZn2) 2.73 2.14 3.07 2.87 3.20 0.42", "O 144 (In2Ga) 2.76 6.15 5.72 5.32 5.95 0.29", "O 157 (In2GaZn) 2.76 2.65 2.51 2.32 2.62 0.72", "Zn 69 (4 O) 2.78 29.1 34.0 34.6 34.4 0.41", "Ga 48 (4 O) 3.14 11.5 15.1 15.0 15.6 0.58", "O 136 (In3) 3.21 4.94 5.33 4.89 5.64 0.62", "In 35 (5 O) 3.24 -246 -213 -211 -227 0.65", "Ga 42 (5 O) 3.27 11.2 14.3 14.3 14.6 0.30", "In 33 (6 O) 3.39 -197 -165 -164 -175 0.61", "O 120 (InGaZn2) 3.53 -1.89 2.03 1.99 2.12 0.98", "O 89 (In2Zn3, was In2Zn2) 3.58 2.55 2.73 2.61 2.85 0.78", "O 76 (In2GaZn) 3.74 4.20 4.21 3.94 4.40 0.53", "Zn 67 (6 O) 3.75 -17.2 -15.7 -16.1 -16.0 0.85", "In 16 (6 O) 3.77 -120 -124 -123 -131 0.76", "O 132 (In2Zn) 3.78 5.41 5.11 4.71 5.38 0.08", "In 19 (5 O, was 6 O) 3.79 131 202 200 211 0.24", "O 163 (In2Ga2) 3.80 4.71 4.51 4.25 4.67 0.44", "In 18 (6 O) 3.81 222 257 253 271 0.57", "O 145 (In3Zn) 3.89 -1.44 -2.33 -2.21 -2.43 0.18"]}, "run_times": ["r²SCAN ground state, with core levels and field gradients, in VASP, 2 runs (168 to 169 atoms): 690 to 704 s each on 16 vCPUs (AMD EPYC, Intel Xeon).", "LAK ground state, with core levels and field gradients, in VASP (169 atoms): 1,131 s on 16 vCPUs (Intel Xeon).", "HSE06 ground state, with core levels and field gradients, in VASP (169 atoms): 3,188 s on 16 vCPUs (AMD EPYC)."]}